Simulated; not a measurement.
{"step": "WOCl4* → WOCl3* + Cl*", "covered_by": "I*, 7 in the cell, or 5.6 a nm²", "face": "tetragonal WSi₂(112)", "about": "Part of a network of reactions for the thermal atomic layer deposition of WSi2 on itself. The slab was cut from the crystal at rev-vdW-DF2's lattice (a = 3.226, c = 7.858 Å), and is 8.4 Å thick, with its lowest 57% of atoms held and Si outermost. In rev-vdW-DF2 it had the lowest surface energy of 19 endings of 9 low-index faces that aren't polar, each in its smallest cell, at chemical potentials midway between those of the film's equilibria with its two neighbouring solids. In rev-vdW-DF2's tests of this slab with Cl, CO and an adatom, a finer k-mesh than the energies' moved an energy of adsorption by up to 0.005 eV (0.3%), a wider cell (where the site was the same) by 0.04 eV (2.4%), and more held layers by 0.09 eV (5.5%), where the percentages are of those energies' mean size. Its outer atoms shift off their symmetric places, in patterns that lie within 0.02 eV a cell of one another. The film is taken to be this form of the crystal, though it may grow in another, or be amorphous.", "method": "Plane-wave PAW DFT in our DFT code. rev-vdW-DF2 made the structures and vibrations, from starts that learned potentials proposed, and r²SCAN+rVV10, optB88-vdW and RPBE are single points on those structures. optB88-vdW is close kin to rev-vdW-DF2, so their agreement shows little. RPBE has no dispersion, so it binds large fragments too weakly, to the slab and to each other. A star marks what is adsorbed. Energies are electronic, with no zero-point energy unless they say so. PET-MAD ran with D3 dispersion. The slab is W24Si60, with its lowest 48 atoms held, in a cell of 1.24 nm² by 27.5 Å, with a dipole correction. Its k-mesh is 2×2 shifted for structures and 3×3 for energies, which are extrapolated from a Gaussian smearing of 0.2 eV. Each energy had a search for lower electronic states. rev-vdW-DF2's also tested for a magnet, and the other methods have spin only where it found one. In a bond or a structure the slab's atoms are marked (s) and the layer's (l), and z is from the slab's highest atom under the layer alone. Atoms count as bonded within 1.22 times the sum of their covalent radii plus 0.1 Å, and hollows of different stacking aren't told apart. Wavenumbers are with the slab held still, so by the reduced mass the stretch of a bond to one of its atoms is too low, by up to about half where that atom is much the lighter. The layer is held still too, so the stretch of a heavy atom's bond to one of its light atoms can be several times too low. The layer's copies are spectators, and whatever the equation names is added to them. Every structure has that same count, which stay whole on the slab but are arranged anew, and its energy is taken against the layer alone, as its own search arranged it, which needn't be the lowest way. What is added can squeeze the spectators into the rest of a small cell, which can cost more than on a wide face at this coverage. Only a metal atom that is added, bare or in a complex, may bond to spectators, and not if one of its ligands is their like. Any other bond to one counts as another species, and so as another step. Whether such a layer would form, or last at a process's temperature, isn't tested here. Each reactant and product is at its lowest found, in a cell of its own with the whole layer. But WOCl4* was sought by landing the free molecule, so a lower form may lie behind a barrier. A path may pass through such a form, and the values still count from the given one.", "the_layer_alone_in_rev-vdW-DF2": {"copies_by_their_bonds": {"I to 1 Si": 6, "I to 2 Si and 1 W": 1}, "it_rebuilds_the_face": "It moves atoms of the slab by up to about 1.4 Å."}, "search": "The learned potential PET-MAD began 18 scans and 40 guesses with the bonds half made, tried tops in 80 further arrangements of the spectators, and refined the lowest. A further search put DFT's top on the clean face among the spectators. DFT tried only the lowest few paths, and a lower one may exist. Moves between sites, of the spectators too, are taken to be faster than the step.", "known_errors": ["Against 15 barriers of small molecules on Ru, Rh, Ir and NiAl, derived from measurements (three are those of functionals that match molecular beams, one of them RPBE), the mean absolute error was 0.41 eV (46% of the mean size) in rev-vdW-DF2, 0.50 (55%) in r²SCAN+rVV10, 0.35 (39%) in optB88-vdW and 0.16 (18%) in RPBE. On average rev-vdW-DF2 put the 7 from the gas 0.56 eV (77%) too low, the 5 splittings on the surface 0.29 eV (31%) too low and the 3 recombinations 0.28 eV (22%) too high. In rev-vdW-DF2, 29 differences between them of over 0.2 eV (0.87 on average) were 58% off, and 86% had the right sign. So rev-vdW-DF2 missed our pass mark (0.2 eV and 25%, with differences under 50% off and 85% right in sign). RPBE met it. Trends between faces are barely tested. No measured case had a halogen, a precursor or a large ligand, or was on Mo or a silicide.", "In all 26 whole reactions that were checked against tabulated enthalpies (of metal halides, carbonyls and RuO₄), all four methods put the way from the gaseous precursor to the film too far uphill, by a mean 1.6 to 1.9 eV a molecule (47% to 57% of the mean size). Their spread doesn't show this error, and how it's shared among the steps is unknown.", "That check is of clean faces. Among spectators only two values were checked, water's binding among O on Ru and CO's barrier to burning among O on Rh (with 0.44 of a layer, against the measured 0.5), and the mean absolute error was 0.18 eV (20% of the mean size) in rev-vdW-DF2, 0.33 (37%) in r²SCAN+rVV10, 0.18 (21%) in optB88-vdW and 0.27 (30%) in RPBE. These are too few for a pass.", "A lower arrangement may exist. A fragment that is no step's reactant has seldom had such a start.", "Of 161 random states and tops on covered faces, a search twice as long from another seed found one lower by over 0.1 eV for 29 (18%), by 1.12 eV at most, and only a higher one for 25. It found one for 1 of the 2 that had none.", "In 14 random cases with no spin in the narrower cells, VASP's r²SCAN+rVV10 gave the saddles' heights over their two ends within 0.008 eV of this program's on average (1.0% of their mean size), and 0.04 eV at worst."], "outcome": "The top is a saddle that was converged on DFT's forces, with a negative curvature along its mode. DFT relaxations from its two sides gave the structures before and after it. Those could stop at 0.05 eV/Å, so either may be a shelf and no true minimum.", "top_above_the_reactants_eV": {"covered": {"rev-vdW-DF2": 0.82, "r²SCAN+rVV10": 0.73, "optB88-vdW": 0.85, "RPBE": 0.96, "range": "0.23 eV, 27% of their mean size (0.12 eV without RPBE)"}, "clean": {"rev-vdW-DF2": 0.36, "r²SCAN+rVV10": 0.26, "optB88-vdW": 0.34, "RPBE": 0.36}}, "top_above_the_free_molecule_eV": {"covered": {"r²SCAN+rVV10": -0.28, "optB88-vdW": -0.01, "RPBE": 2.22, "signs": "differ"}, "clean": {"rev-vdW-DF2": -1.96, "r²SCAN+rVV10": -2.3, "optB88-vdW": -2.07, "RPBE": -0.47}}, "rise_of_the_top_from_the_clean_face_eV": {"rev-vdW-DF2": 2.06, "r²SCAN+rVV10": 2.02, "optB88-vdW": 2.06, "RPBE": 2.69, "range": "0.67 eV, 30% of their mean size (0.04 eV without RPBE)", "signs": "agree"}, "rates": {"about": "By transition-state theory, at kT/h over the highest in free energy of the top and the two sides, with no tunnelling, diffusion or count of equivalent paths. Where two fragments meet, a constant is per site, and is to be multiplied by both coverages. The adsorbate's atoms vibrate harmonically on a rigid slab, with imaginary modes and those under 50 cm⁻¹ raised to that, which understates the entropy of what is loosely bound. They leave out the layer's own vibrations and the entropy of its arrangements. The products apart have no energy here, so no rise to them is counted.", "°C": [200, 300, 400], "forward": {"rev-vdW-DF2_zero_point_change_to_the_top_eV": 0.0, "rev-vdW-DF2_prefactor_over_the_top_at_300_°C_per_s": "1.5e+12", "log10_rate_constant_per_s": {"rev-vdW-DF2": [3.5, 5.0, 6.1], "r²SCAN+rVV10": [4.4, 5.8, 6.7], "optB88-vdW": [3.2, 4.7, 5.8], "RPBE": [2.0, 3.7, 5.0], "range": [2.4, 2.1, 1.7], "range_without_RPBE": [1.2, 1.1, 0.9]}}, "from_the_gas": {"about": "Of an ideal gas that is trapped at every collision, and then either leaves or takes this step, on 15 sites a nm². It assumes a free way to where the path begins, which may be a ready hole in the layer, so the real chance may be orders of magnitude lower.", "collisions_per_site_and_s_at_10_Pa": [4400.0, 4000.0, 3700.0], "log10_chance_per_collision_if_the_way_in_is_free": {"rev-vdW-DF2": [-7.0, -6.6, -6.3], "r²SCAN+rVV10": [-3.0, -3.3, -3.5], "optB88-vdW": [-5.8, -5.6, -5.5], "RPBE": [-29.5, -25.2, -22.2], "range": [26.5, 21.9, 18.7], "range_without_RPBE": [4.0, 3.3, 2.8]}}}, "in_rev-vdW-DF2": {"apart": {"WOCl4*": "O to 1 Si; W to a spectator's I"}, "along_the_path": {"before": {"eV_against_the_top_on_the_structures_mesh": -0.3, "parting_W1–Cl3_Å": 2.54, "bonded": "Cl to 1 W; O to 1 Si; W to a spectator's I"}, "top": {"eV_against_the_top_on_the_structures_mesh": 0.0, "parting_W1–Cl3_Å": 2.72, "bonded": "Cl to 1 Si and 1 W; O to 1 Si; W to a spectator's I"}, "after": {"eV_against_the_top_on_the_structures_mesh": -0.82, "parting_W1–Cl3_Å": 4.29, "bonded": "Cl to 1 Si and 1 W; O to 1 Si; W to a spectator's I (×2)"}}, "at_the_top": {"bonds_to_the_slab_Å": {"Cl3–Si(s)": [2.39], "Cl3–W(s)": [2.7], "O6–Si(s)": [1.71]}, "own_bonds_Å": {"W1–Cl2": 2.26, "W1–Cl3": 2.72, "W1–Cl4": 2.29, "W1–Cl5": 2.29, "W1–O6": 1.85}, "bader_charge_e": -1.18, "bader_charges_e": {"W1": 2.09, "Cl2": -0.43, "Cl3": -0.64, "Cl4": -0.46, "Cl5": -0.48, "O6": -1.25}, "work_function_eV": {"the_layer_alone": 5.13, "with_it": 5.14}, "moment_of_the_cell_μB": 1.01, "wavenumbers_cm-1": "27 51 62 79 90 93 112 122 131 154 172 209 285 351 362 385 489 701", "to_the_nearest_spectators_Å": ["W1–I(l) 2.89", "Cl3–I(l) 3.55", "Cl4–I(l) 3.67"], "structure_Å": "W1 0.00 0.00 3.10; Cl2 -0.67 -1.35 4.79; Cl3 0.55 1.52 0.92; Cl4 2.23 -0.21 3.58; Cl5 -0.13 2.09 4.03; O6 -0.01 -1.06 1.59; W(s) 1.63 1.67 -1.55; Si(s) 0.05 -0.60 -0.05; I(l) -2.77 0.41 2.41; I(l) 3.35 3.28 2.22; I(l) 3.67 -3.31 2.23"}}, "notes": ["WOCl4* is bound differently on the clean face (W to 1 Si and 1 W; Cl to 1 Si; O to 1 Si), so the two faces' values are of unlike states.", "On the clean face, the saddle's mode hardly changes the reacting W–Cl distance, so it's mainly another motion, such as a turn, a slide or an approach to the slab.", "The two faces' tops are bound in unlike ways, so their difference includes a change of path.", "In RPBE the reactant lies above the free molecule at this structure, so barriers and rates from that state mean little there."], "doubts": ["The barrier to getting through the layer from the gas has no estimate here, and may be what limits this step.", "Some of these results are doubtful; see the notes after them."], "notes_on_the_results": {"doubts": ["WOCl4*, with the layer, moves an atom of the slab by about 0.84 Å, so it doesn't simply lie on the face as that was cut.", "In rev-vdW-DF2 1 of 5 starts of WOCl4* on the clean face didn't stay as they were. The lowest of those became WOCl2* + 2 Cl*, 1.57 eV below the given state, which may be short-lived.", "On a rigid slab the saddle has no imaginary mode, so its lowest one is left out of the rates.", "The top, with the layer, moves an atom of the slab by about 0.81 Å, so it doesn't simply lie on the face as that was cut."]}, "run_times": ["a search for a fragment's layers with the learned potential PET-MAD (102 atoms): 2,948 s on 16 vCPUs (AMD EPYC).", "anneals by molecular dynamics, and relaxations with a learned potential, and not DFT (91 atoms): 115 s on one shared H100.", "relaxations with a learned potential, and not DFT (91 atoms): 1 s on one shared H100.", "rev-vdW-DF2 relaxation of a slab in our DFT code, 5 runs (91 atoms): 70 to 141 s each on 16 vCPUs (AMD EPYC).", "rev-vdW-DF2 single point on a slab in our DFT code, with a search for lower electronic states, 4 runs (91 to 97 atoms): 22 to 475 s each on 16 vCPUs (AMD EPYC, Intel Xeon).", "a search for a fragment's poses with the learned potential PET-MAD (90 atoms): 871 s on 16 vCPUs (AMD EPYC).", "a search for a step's saddles with the learned potential PET-MAD, 3 runs (90 to 97 atoms): 562 to 2,628 s each on 16 vCPUs (AMD EPYC, Intel Xeon).", "a search for a fragment's poses among spectators with the learned potential PET-MAD (97 atoms): 753 s on 16 vCPUs (Intel Xeon).", "rev-vdW-DF2 search for a saddle and its ends in our DFT code, with the learned potential PET-MAD choosing the steps, 3 runs (97 atoms): 1,092 to 1,939 s each on 16 vCPUs (Intel Xeon).", "r²SCAN+rVV10 single point on a slab in our DFT code, with a search for lower electronic states, 2 runs (91 to 97 atoms): 123 to 886 s each on 16 vCPUs (AMD EPYC, Intel Xeon).", "optB88-vdW single point on a slab in our DFT code, with a search for lower electronic states, 2 runs (91 to 97 atoms): 58 to 339 s each on 16 vCPUs (Intel Xeon).", "RPBE single point on a slab in our DFT code, with a search for lower electronic states, 2 runs (91 to 97 atoms): 47 to 439 s each on 16 vCPUs (AMD EPYC, Intel Xeon).", "rev-vdW-DF2 force constants of an adsorbate by finite differences in our DFT code (97 atoms): 1,227 s on 16 vCPUs (Intel Xeon)."]}